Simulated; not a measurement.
{"material": "amorphous B₄₇N₄₆C₇ at 3.114 g/cm³", "nominal_atomic_percent": {"B": 47.0, "C": 7.0, "N": 46.0}, "how_its_cells_were_made": "Learned potentials (NEPs) cooled 6 melts of about 100 atoms (starting temperature 5300 to 6400 K) at 52 to 740 K/ps, at the stated density. Of several coolings of each, the amorphous one of lowest energy was annealed by the learned potential PET-MAD. The amorphous ones were 6 from NEP89. VASP, in r²SCAN+rVV10 without spin, then relaxed each glass's atoms at 0 K. Springs hindered gas molecules from forming while it was hot. The density is an input. So fast a quench leaves far more dangling bonds than a real film has, and the composition may really crystallise or unmix.", "cell": "Number 5 of 6. One cell's values scatter about the glass's.", "atoms_in_the_cell": {"B": 46, "C": 7, "N": 46}, "structure": {"method": "A learned potential's quench, last relaxed in r²SCAN+rVV10 by our DFT code.", "cubic_cell_side_angstrom": 8.678, "positions_angstrom": {"B": [[7.53, 1.34, 4.72], [4.99, 0.36, 6.69], [1.1, 3.73, 1.67], [4.33, 4.14, 4.68], [2.08, 4.72, 5.67], [0.95, 2.32, 6.32], [7.1, 2.68, 6.27], [6.26, 5.1, 5.96], [8.29, 0.34, 7.05], [2.87, 0.93, 7.72], [8.17, 4.14, 7.64], [5.39, 8.59, 4.18], [2.45, 5.04, 3.23], [5.3, 3.87, 7.05], [8.62, 6.07, 0.67], [7.12, 7.17, 7.61], [7.75, 7.82, 3.97], [0.64, 3.24, 3.96], [7.58, 8.63, 0.74], [3.81, 6.84, 1.77], [1.0, 0.72, 3.83], [6.77, 3.66, 3.91], [4.95, 2.2, 4.96], [2.84, 7.57, 6.68], [8.0, 1.85, 2.33], [8.46, 2.23, 0.0], [1.86, 1.58, 1.05], [6.07, 6.13, 3.98], [1.57, 7.11, 2.3], [3.46, 0.25, 2.82], [3.27, 2.59, 0.81], [3.65, 5.18, 7.77], [7.11, 4.13, 1.33], [1.32, 6.95, 4.61], [4.63, 4.55, 1.43], [2.84, 2.54, 3.47], [3.28, 2.85, 6.8], [4.87, 8.1, 8.47], [3.76, 6.63, 4.71], [8.65, 4.58, 5.37], [1.53, 4.12, 8.03], [5.76, 0.92, 1.75], [3.03, 0.67, 5.16], [1.55, 7.86, 0.05], [6.06, 6.41, 0.94], [8.44, 5.48, 3.09]], "C": [[6.22, 2.77, 7.65], [0.65, 6.5, 6.98], [5.62, 2.44, 1.89], [6.04, 6.36, 6.92], [5.04, 5.38, 7.15], [5.28, 1.57, 7.91], [3.27, 4.98, 0.61]], "N": [[0.91, 5.86, 5.68], [4.57, 0.76, 5.27], [0.53, 2.31, 1.35], [8.32, 7.52, 6.85], [4.81, 7.08, 0.82], [1.3, 6.06, 3.31], [7.29, 0.63, 1.94], [1.96, 0.51, 0.14], [5.38, 0.66, 0.3], [1.12, 3.51, 5.36], [8.12, 0.79, 8.36], [2.88, 7.75, 2.35], [4.45, 3.26, 5.99], [1.82, 3.61, 3.03], [7.28, 3.32, 8.64], [3.51, 5.42, 2.06], [6.85, 0.07, 4.48], [7.55, 4.25, 6.31], [3.76, 8.44, 7.38], [5.79, 4.75, 4.46], [5.99, 5.08, 1.33], [0.94, 7.1, 1.08], [2.62, 4.33, 7.03], [2.26, 3.94, 0.65], [2.33, 1.55, 6.31], [8.5, 4.86, 1.65], [1.81, 7.12, 7.48], [8.27, 1.52, 6.09], [6.49, 2.47, 4.86], [4.85, 0.42, 2.85], [0.02, 1.82, 3.7], [2.46, 1.08, 3.73], [6.8, 3.07, 2.43], [5.02, 7.06, 4.29], [2.72, 7.6, 5.2], [3.73, 2.15, 8.08], [7.31, 7.06, 0.46], [7.38, 6.51, 3.49], [5.85, 7.8, 7.17], [3.21, 5.18, 4.62], [8.2, 4.28, 3.98], [0.64, 3.0, 7.65], [0.52, 8.13, 4.16], [4.56, 3.1, 1.52], [4.07, 2.9, 3.92], [0.35, 5.39, 8.01]]}}, "density": {"method": "It's an input.", "g_per_cm3": 3.11}, "pressure": {"method": "The static pressure at that density, in r²SCAN+rVV10 by our DFT code.", "known_error": "It was within 1.5 GPa of VASP's in 19 films. It depends on the quench, and isn't a prediction of a deposited film's stress.", "gpa": 8.5}, "thermal_conductivity": {"method": "Calculated by the harmonic theory of Allen and Feldman, in r²SCAN+rVV10 without spin, by our plane-wave PAW DFT code. That relaxed the cell's atoms again at its volume, to 0.003 eV/Å, and found its force constants by perturbation theory, at 500 eV and the k-point (¼, ¼, ¼). They were interpolated to 4×4×4 wavevectors, with the long-ranged forces of the Born charges. A mode's diffusivity sums its couplings to the others by the heat flux, and we gave that sum's delta function a Gaussian's standard deviation of 2.7 meV, which is four spacings of the lower half of the modes. The modes have Bose–Einstein statistics, and the structure is frozen at every temperature. Anharmonicity, the long free paths of sound waves, any electrons' heat and a film's interfaces are left out.", "known_error": "It failed its check, and can read far too low. For 17 films of silicon nitride, silicon and carbon at room temperature, it gave a median 0.7 of the measured value, and 0.4 to 1.0 for eight in ten. It told them apart no better than one constant does. Hydrogenated silicon came out at a third of the measured value, and a bulk diamond-like carbon at under a tenth. Three carbon films read 0.8 to 1.5 at room temperature, and 0.4 to 0.9 at 100 K.", "cautions": ["Some of these results are doubtful; see the notes after them."], "at_300_k_w_per_m_k": 2.3, "along_x_y_and_z_at_300_k_w_per_m_k": [2.43, 2.48, 1.97], "by_temperature_w_per_m_k": {"100 K": 0.481, "150 K": 0.947, "200 K": 1.44, "250 K": 1.9, "300 K": 2.3, "400 K": 2.89, "500 K": 3.29, "600 K": 3.55}, "notes_on_the_results": {"cautions": ["In this cell, halving or doubling the Gaussian changes the value at 300 K by 13%.", "In this cell, halving or doubling the Gaussian changes the value at 100 K by 42%."]}}, "dielectric_response": {"method": "Perturbation theory in r²SCAN+rVV10 by our DFT code, on a shifted 2×2×2 mesh, with the ions' part from the harmonic modes at Γ. One soft mode can dominate that part in a cell.", "known_error": "These weren't checked against measurements, and defect levels in a quenched cell's gap can inflate them. In 16 cells the electronic constant was a median 7% above that of a method in VASP, and the static one 11%.", "electronic_dielectric_constant": 5.29, "static_dielectric_constant": 8.35, "mean_born_charges_e": {"B": 2.02, "C": 0.33, "N": -2.07}}, "run_times": ["r²SCAN+rVV10 relaxation, perturbation theory with a field and Allen–Feldman sums in our DFT code (99 atoms): 371 s on 16 vCPUs (AMD EPYC)."]}